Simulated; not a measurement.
{"formula": "Zr3Se", "space_group": "P4_2/n", "property": "surface energy and work function", "of": {"face": "(1 1 0)", "termination": "Zr, with Zr at 0.10 Å and ZrSe at 0.50 Å beneath it as cut"}, "method": {"name": "r²SCAN on a slab", "program": "dft", "known_error": "In our r²SCAN tests, work functions were 0.2 eV too low on average and up to 0.7 (37 faces of 16 crystals), and five elements' mean surface energies within 21% of measurement; compounds' are untested."}, "notes": ["The surface stress is rough: in our test on one face of a metal, it went from 0.8 to 1.9 N/m with the mesh and the thickness.", "The cut breaks 23.5 Zr–Zr (3.06 to 3.37 Å) and 14.1 Zr–Se (2.80 to 2.93 Å) bonds per nm², for the two new faces together.", "The slab is bare and stoichiometric. A learned potential (PET-OMat) chose its cut and starting positions, from which r²SCAN relaxed it. A reconstruction may have been missed, and no other thickness was tried."], "values": {"surface_energy_J_per_m2": 1.43, "work_function_eV": 3.04, "tensile_surface_stress_averaged_over_directions_N_per_m": 0.8, "outer_atoms_move_out_from_slab_middle_A": {"Zr": -0.21}}, "structure": {"origin_choice": 2, "cell": {"a": 10.951, "c": 5.499}, "sites": [["Zr", "8g", 0.0356, 0.5673, 0.2335], ["Zr", "8g", 0.1093, 0.2256, 0.035], ["Zr", "8g", 0.147, 0.6643, 0.7039], ["Se", "8g", 0.0437, 0.2129, 0.5399]], "relaxed_in": "r²SCAN", "starting_structure": "a calculated one from the Alexandria database", "slab": {"atoms": 64, "thickness_A": 15.5, "surface_cell": {"a": 5.5, "b": 15.49, "gamma": 90.0}}}, "ground_state": {"method": "r²SCAN", "program": "dft", "energy_above_hull_meV_per_atom": 5, "magnetic_order": "none"}, "run_times": {"this_property": ["The learned potential PET-OMat, first guess at the structure, which DFT may not use (32 atoms): 11 s on 4 vCPUs (AMD EPYC).", "The learned potential PET-OMat, screening and relaxations of candidate slabs, 4 runs: from 60 s (at most 112 atoms, 1 face) to 2.7 min (at most 112 atoms, 12 faces) on 16 vCPUs, summing to 6.7 min.", "r²SCAN relaxation in a fixed cell (64 atoms, 21 k-points, cell with vacuum, 5 steps): 5 s on one H100 GPU.", "r²SCAN relaxation in a fixed cell (64 atoms, 16 k-points, cell with vacuum, 8 steps): 3.7 min on 16 vCPUs (AMD EPYC).", "r²SCAN single point, 3 runs: from 3 s (32 atoms, 300 k-points) to 6 s (64 atoms, 40 k-points, cell with vacuum) on one H100 GPU, summing to 15 s.", "r²SCAN single point, 2 runs (32 atoms): 82 s (360 k-points) and 1.7 min (300 k-points) on 16 vCPUs (AMD EPYC).", "r²SCAN relaxation in a fixed cell, 3 runs (cell with vacuum, 6 steps): from 99 s (32 atoms, 28 k-points) to 5.2 min (64 atoms, 16 k-points) on 16 vCPUs (Intel Xeon), summing to 9.2 min.", "r²SCAN single point, 3 runs (cell with vacuum): from 47 s to 2.1 min (both of those: 32 atoms, 50 k-points) on 16 vCPUs (Intel Xeon), summing to 4.8 min.", "Together these used 7.4 vCPU-hours and 20 s of an H100.", "These runs were for 5 cuts of its faces together."]}}